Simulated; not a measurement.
{"material": "amorphous Ti₀.₉Ta₀.₁O₂.₀₅ on 3C-SiC", "family": "amorphous insulators on silicon, germanium and other cubic channels", "design": {"channel": "3C-SiC", "host": "Ti", "guest": "Ta", "share": 0.1, "nitrogen": 0}, "what": "one periodic stack of amorphous Ti₀.₉Ta₀.₁O₂.₀₅ and 3C-SiC(001), with two interfaces", "formula": "Ta2Ti22C60O69Si70", "method": "A stack is periodic, with two abrupt interfaces on 3C-SiC(001), and has no native oxide, interlayer, hydrogen or fixed charge. Both of the channel's faces end in Si. The insulator has just enough extra anions to take the electrons of the faces' cut bonds. The insulator was melted and quenched between the faces by the learned potential PET-MAD, with every mass set to 25 u, under restraints that keep the channel whole, its back bonds free of anions, the anions apart and the film unpolarised. Then r²SCAN relaxed it for up to about eight steps at one k-point, with the channel's inner planes held, and lined up the two sides by the potentials at their atoms. The insulator's edges are medians over 6 cells of the glass alone, which PET-MAD quenched and r²SCAN relaxed. They are from PBE0 with 1/ε∞ of exact exchange, in one snapshot of PET-MAD's zero-point and 300 K vibrations. The channel's edges are HSE06's at r²SCAN's lattice, with the valence edge raised as spin–orbit coupling raises r²SCAN's. The code is our DFT code, but for the channel's lattice and spin–orbit shift and the glass's ε∞, which are VASP's.", "check_against_measurements": {"summary": "This method failed its check, against internal photoemission from one group on 12 channels and photoemission from seven groups on silicon. Between channels, a change in the insulator's conduction edge over the channel's valence edge was 0.68 eV off (root mean square), where 0.5 was allowed and predicting no change gives 0.70. A change of insulator was 0.69 eV off for electrons, against 0.64, and 0.87 for holes, against 0.92. Without silica, both were about twice as far off as predicting no change. Against internal photoemission, the conduction edges of insulators other than silica lay 0.5 eV too low on silicon, on average, and 0.5 eV too high on germanium. Barriers for holes were 0.7 eV too high on average, and Al₂O₃'s and HfO₂'s on silicon 0.9 to 2.3 eV too high. Nine of the alloy channels weren't compared, SiGe among them. The channel's gap, which the barrier for electrons subtracts, is unchecked, as are the density, the permittivity and the bonds.", "properties": {}}, "caveats": ["The potential feels no long-range field, and it sets where the ions near the interface end up, and so the interface's dipole. Melting eight pairs again in r²SCAN moved their mean barriers by up to 0.7 eV, and the standard errors leave that out.", "A stack has a gap if r²SCAN gives it over 0.3 eV at its one k-point. The others are averaged in, and the mean is unsound if they are the majority.", "By our own rule, a cell is partly crystallised if its cations' strongest Bragg peak is over half a perfect crystal's. Glassy ones have 0.15 to 0.4 of it, and some lie between.", "The hybrid's gaps of these glasses can miss those of real films by about 2 eV either way. Silica's is 9.9 eV against a measured 8.9 (Afanas'ev and Stesmans, 2000)."], "this_stack": {"electron_barrier_ev": 0.633, "hole_barrier_ev": 1.799, "r2scan_gap_at_one_k_point_ev": 1.984}, "mean_of_all_stacks": {"electron_barrier_ev": 0.853, "hole_barrier_ev": 1.579, "percent_with_a_gap": 100.0}, "partly_crystallised": false, "strongest_bragg_peak_of_the_cations": 0.32, "mean_atom_of_the_channel_faces": {"bonds_to_insulator_anions": 2.05, "bonds_to_insulator_cations": 0.0, "bonds_along_the_face": 0.0, "share_with_under_four_bonds": 0.0}, "largest_force_left_ev_angstrom": 0.1, "quench_ps": 13.8, "structure_from_learned_potential": {"lattice_angstrom": [[8.708, 4.354, 0.0], [-4.354, 8.708, 0.0], [0.0, 0.0, 29.178]], "sites_fractional": [["Si", 0.0139, 0.9926, 0.4561], ["Si", 0.3104, 0.1058, 0.4452], ["Si", 0.1653, 0.3767, 0.4497], ["Si", 0.5141, 0.5221, 0.4545], ["Si", 0.4247, 0.8226, 0.452], ["Si", 0.7037, 0.9062, 0.4417], ["Si", 0.5957, 0.2028, 0.4461], ["Si", 0.8815, 0.2927, 0.4442], ["Si", 0.7984, 0.5995, 0.4434], ["Si", 0.0812, 0.6792, 0.4533], ["C", 0.2462, 0.2503, 0.4098], ["C", 0.3571, 0.9531, 0.4101], ["C", 0.449, 0.6595, 0.4144], ["C", 0.5426, 0.3596, 0.4136], ["C", 0.6483, 0.0556, 0.4077], ["C", 0.7527, 0.7526, 0.4079], ["C", 0.8445, 0.4471, 0.408], ["C", 0.9498, 0.1409, 0.4121], ["C", 0.0557, 0.8433, 0.4158], ["C", 0.1448, 0.5406, 0.4137], ["Si", 0.0972, 0.1963, 0.3733], ["Si", 0.2026, 0.8979, 0.3752], ["Si", 0.2985, 0.5998, 0.3763], ["Si", 0.3968, 0.3047, 0.3742], ["Si", 0.5007, 0.0015, 0.3716], ["Si", 0.5982, 0.7017, 0.373], ["Si", 0.6938, 0.4005, 0.3729], ["Si", 0.8022, 0.0991, 0.3727], ["Si", 0.9055, 0.801, 0.3735], ["Si", 0.998, 0.4974, 0.3727], ["C", 0.15, 0.05, 0.3358], ["C", 0.45, 0.15, 0.3358], ["C", 0.35, 0.45, 0.3358], ["C", 0.65, 0.55, 0.3358], ["C", 0.55, 0.85, 0.3358], ["C", 0.85, 0.95, 0.3358], ["C", 0.75, 0.25, 0.3358], ["C", 0.05, 0.35, 0.3358], ["C", 0.95, 0.65, 0.3358], ["C", 0.25, 0.75, 0.3358], ["Si", 0.0, 0.0, 0.2984], ["Si", 0.3, 0.1, 0.2984], ["Si", 0.2, 0.4, 0.2984], ["Si", 0.5, 0.5, 0.2984], ["Si", 0.4, 0.8, 0.2984], ["Si", 0.7, 0.9, 0.2984], ["Si", 0.6, 0.2, 0.2984], ["Si", 0.9, 0.3, 0.2984], ["Si", 0.8, 0.6, 0.2984], ["Si", 0.1, 0.7, 0.2984], ["C", 0.25, 0.25, 0.2611], ["C", 0.35, 0.95, 0.2611], ["C", 0.45, 0.65, 0.2611], ["C", 0.55, 0.35, 0.2611], ["C", 0.65, 0.05, 0.2611], ["C", 0.75, 0.75, 0.2611], ["C", 0.85, 0.45, 0.2611], ["C", 0.95, 0.15, 0.2611], ["C", 0.05, 0.85, 0.2611], ["C", 0.15, 0.55, 0.2611], ["Si", 0.1, 0.2, 0.2238], ["Si", 0.2, 0.9, 0.2238], ["Si", 0.3, 0.6, 0.2238], ["Si", 0.4, 0.3, 0.2238], ["Si", 0.5, 1.0, 0.2238], ["Si", 0.6, 0.7, 0.2238], ["Si", 0.7, 0.4, 0.2238], ["Si", 0.8, 0.1, 0.2238], ["Si", 0.9, 0.8, 0.2238], ["Si", 1.0, 0.5, 0.2238], ["C", 0.15, 0.05, 0.1865], ["C", 0.45, 0.15, 0.1865], ["C", 0.35, 0.45, 0.1865], ["C", 0.65, 0.55, 0.1865], ["C", 0.55, 0.85, 0.1865], ["C", 0.85, 0.95, 0.1865], ["C", 0.75, 0.25, 0.1865], ["C", 0.05, 0.35, 0.1865], ["C", 0.95, 0.65, 0.1865], ["C", 0.25, 0.75, 0.1865], ["Si", 0.0, 0.0, 0.1492], ["Si", 0.3, 0.1, 0.1492], ["Si", 0.2, 0.4, 0.1492], ["Si", 0.5, 0.5, 0.1492], ["Si", 0.4, 0.8, 0.1492], ["Si", 0.7, 0.9, 0.1492], ["Si", 0.6, 0.2, 0.1492], ["Si", 0.9, 0.3, 0.1492], ["Si", 0.8, 0.6, 0.1492], ["Si", 0.1, 0.7, 0.1492], ["C", 0.25, 0.25, 0.1119], ["C", 0.35, 0.95, 0.1119], ["C", 0.45, 0.65, 0.1119], ["C", 0.55, 0.35, 0.1119], ["C", 0.65, 0.05, 0.1119], ["C", 0.75, 0.75, 0.1119], ["C", 0.85, 0.45, 0.1119], ["C", 0.95, 0.15, 0.1119], ["C", 0.05, 0.85, 0.1119], ["C", 0.15, 0.55, 0.1119], ["Si", 0.1005, 0.2009, 0.0763], ["Si", 0.1993, 0.8995, 0.0755], ["Si", 0.2952, 0.5975, 0.0727], ["Si", 0.3987, 0.2987, 0.0742], ["Si", 0.5011, 0.9983, 0.0757], ["Si", 0.5997, 0.6998, 0.0751], ["Si", 0.6994, 0.4017, 0.0751], ["Si", 0.7982, 0.104, 0.0757], ["Si", 0.8993, 0.8035, 0.075], ["Si", 0.0027, 0.5031, 0.0737], ["C", 0.1504, 0.0514, 0.0399], ["C", 0.4529, 0.1463, 0.0387], ["C", 0.3425, 0.445, 0.0336], ["C", 0.6488, 0.5501, 0.0373], ["C", 0.5495, 0.8489, 0.0382], ["C", 0.847, 0.9564, 0.0391], ["C", 0.7494, 0.2543, 0.0377], ["C", 0.0514, 0.3484, 0.0385], ["C", 0.9515, 0.657, 0.0357], ["C", 0.2454, 0.7508, 0.0359], ["Si", 0.9942, 0.0202, 0.0044], ["Si", 0.3059, 0.0831, 0.0038], ["Si", 0.1973, 0.3625, 0.996], ["Si", 0.4985, 0.497, 0.0008], ["Si", 0.4013, 0.7942, 0.0018], ["Si", 0.6987, 0.9044, 0.0026], ["Si", 0.5998, 0.2, 0.002], ["Si", 0.9004, 0.3074, 0.0026], ["Si", 0.7971, 0.6077, 0.0017], ["Si", 0.0894, 0.7369, 0.9972], ["Ti", 0.1978, 0.8838, 0.5361], ["O", 0.8566, 0.9622, 0.7597], ["O", 0.6114, 0.4438, 0.7413], ["O", 0.2955, 0.2066, 0.641], ["O", 0.7992, 0.5464, 0.5679], ["O", 0.0005, 0.0834, 0.8298], ["Ti", 0.7779, 0.391, 0.7718], ["O", 0.0351, 0.163, 0.729], ["O", 0.8547, 0.4587, 0.9747], ["Ti", 0.8108, 0.0427, 0.8121], ["O", 0.8507, 0.6249, 0.8986], ["O", 0.1142, 0.9721, 0.6539], ["O", 0.9288, 0.6441, 0.4739], ["O", 0.6189, 0.2133, 0.656], ["O", 0.3254, 0.4713, 0.5915], ["O", 0.7018, 0.0868, 0.5683], ["O", 0.0895, 0.5102, 0.8619], ["Ti", 0.781, 0.1506, 0.6198], ["O", 0.1715, 0.0616, 0.4726], ["Ti", 0.9714, 0.9801, 0.7095], ["O", 0.5645, 0.7569, 0.6196], ["O", 0.0635, 0.3087, 0.6435], ["O", 0.7907, 0.8305, 0.5648], ["O", 0.7916, 0.9043, 0.8573], ["Ti", 0.2657, 0.5207, 0.5336], ["O", 0.1811, 0.7729, 0.5872], ["O", 0.2313, 0.2693, 0.7994], ["O", 0.0221, 0.9234, 0.512], ["Ti", 0.448, 0.1574, 0.6767], ["O", 0.2267, 0.041, 0.5689], ["O", 0.6683, 0.5555, 0.4738], ["O", 0.1714, 0.6714, 0.5003], ["O", 0.3533, 0.9408, 0.9761], ["O", 0.1143, 0.664, 0.9485], ["O", 0.4062, 0.5074, 0.7883], ["O", 0.0738, 0.4682, 0.5587], ["Ti", 0.0165, 0.5376, 0.9167], ["Ti", 0.4843, 0.7902, 0.6721], ["O", 0.9244, 0.6801, 0.6274], ["Ti", 0.2186, 0.7917, 0.7385], ["O", 0.4506, 0.6472, 0.9756], ["Ti", 0.128, 0.1101, 0.6152], ["Ti", 0.7423, 0.6833, 0.6022], ["O", 0.7468, 0.7562, 0.9772], ["O", 0.5885, 0.7081, 0.7181], ["O", 0.2525, 0.3732, 0.4966], ["O", 0.7717, 0.2402, 0.8034], ["O", 0.0395, 0.8858, 0.9757], ["Ti", 0.1665, 0.0878, 0.8053], ["Ta", 0.5505, 0.6267, 0.7757], ["O", 0.2631, 0.2188, 0.975], ["Ti", 0.6448, 0.4029, 0.6782], ["O", 0.1159, 0.4087, 0.9507], ["Ti", 0.468, 0.9161, 0.814], ["Ti", 0.1097, 0.7416, 0.6443], ["Ti", 0.0192, 0.3284, 0.709], ["O", 0.5778, 0.856, 0.4732], ["Ta", 0.9568, 0.4788, 0.6055], ["O", 0.9702, 0.4377, 0.7682], ["O", 0.6497, 0.0517, 0.9765], ["O", 0.6971, 0.5484, 0.651], ["O", 0.7404, 0.2479, 0.4733], ["O", 0.4538, 0.1514, 0.4731], ["O", 0.2024, 0.3982, 0.7162], ["O", 0.847, 0.036, 0.6687], ["O", 0.952, 0.0872, 0.5859], ["O", 0.4695, 0.9751, 0.677], ["Ti", 0.7816, 0.7218, 0.8497], ["O", 0.3446, 0.8515, 0.4997], ["O", 0.44, 0.405, 0.6758], ["O", 0.015, 0.3391, 0.4735], ["O", 0.1629, 0.9601, 0.757], ["O", 0.0404, 0.7889, 0.7055], ["O", 0.8227, 0.3473, 0.7072], ["O", 0.5735, 0.7495, 0.8306], ["O", 0.9338, 0.7123, 0.8134], ["O", 0.4312, 0.5471, 0.5022], ["O", 0.5514, 0.3483, 0.9757], ["O", 0.605, 0.025, 0.8057], ["O", 0.3113, 0.0016, 0.8355], ["O", 0.122, 0.5493, 0.6472], ["O", 0.8275, 0.9681, 0.4738], ["Ti", 0.0465, 0.5728, 0.8047], ["O", 0.403, 0.8029, 0.7667], ["O", 0.4235, 0.1951, 0.7368], ["O", 0.1848, 0.6499, 0.7752], ["Ti", 0.3365, 0.3502, 0.7578], ["O", 0.2938, 0.743, 0.6796], ["O", 0.9463, 0.1616, 0.9766], ["Ti", 0.2724, 0.4055, 0.6467], ["Ti", 0.842, 0.9846, 0.5426], ["O", 0.8267, 0.3272, 0.6129], ["O", 0.7181, 0.5567, 0.8065]]}, "structure_after_r2scan": {"lattice_angstrom": [[8.708, 4.354, 0.0], [-4.354, 8.708, 0.0], [0.0, 0.0, 29.178]], "sites_fractional": [["Si", 0.0188, 0.9905, 0.4544], ["Si", 0.3106, 0.1064, 0.4442], ["Si", 0.1677, 0.3774, 0.4478], ["Si", 0.5166, 0.5213, 0.4531], ["Si", 0.4286, 0.8212, 0.4493], ["Si", 0.7075, 0.9062, 0.4414], ["Si", 0.597, 0.2027, 0.4453], ["Si", 0.8835, 0.2923, 0.4435], ["Si", 0.8001, 0.5992, 0.4424], ["Si", 0.0825, 0.6777, 0.4515], ["C", 0.2478, 0.2504, 0.4087], ["C", 0.3577, 0.9531, 0.4095], ["C", 0.4504, 0.6584, 0.4135], ["C", 0.5436, 0.3595, 0.4132], ["C", 0.6505, 0.0551, 0.4077], ["C", 0.7545, 0.7528, 0.4075], ["C", 0.8457, 0.4468, 0.4074], ["C", 0.9506, 0.14, 0.4115], ["C", 0.0578, 0.8419, 0.4148], ["C", 0.1465, 0.5404, 0.4126], ["Si", 0.0976, 0.1965, 0.3731], ["Si", 0.2036, 0.8981, 0.3747], ["Si", 0.2993, 0.5996, 0.3756], ["Si", 0.3978, 0.3046, 0.3738], ["Si", 0.5021, 0.0017, 0.3715], ["Si", 0.5999, 0.702, 0.3727], ["Si", 0.6948, 0.4007, 0.3727], ["Si", 0.8031, 0.0993, 0.3725], ["Si", 0.9065, 0.8007, 0.3731], ["Si", 0.9986, 0.4973, 0.3724], ["C", 0.15, 0.05, 0.3358], ["C", 0.45, 0.15, 0.3358], ["C", 0.35, 0.45, 0.3358], ["C", 0.65, 0.55, 0.3358], ["C", 0.55, 0.85, 0.3358], ["C", 0.85, 0.95, 0.3358], ["C", 0.75, 0.25, 0.3358], ["C", 0.05, 0.35, 0.3358], ["C", 0.95, 0.65, 0.3358], ["C", 0.25, 0.75, 0.3358], ["Si", 0.0, 0.0, 0.2984], ["Si", 0.3, 0.1, 0.2984], ["Si", 0.2, 0.4, 0.2984], ["Si", 0.5, 0.5, 0.2984], ["Si", 0.4, 0.8, 0.2984], ["Si", 0.7, 0.9, 0.2984], ["Si", 0.6, 0.2, 0.2984], ["Si", 0.9, 0.3, 0.2984], ["Si", 0.8, 0.6, 0.2984], ["Si", 0.1, 0.7, 0.2984], ["C", 0.25, 0.25, 0.2611], ["C", 0.35, 0.95, 0.2611], ["C", 0.45, 0.65, 0.2611], ["C", 0.55, 0.35, 0.2611], ["C", 0.65, 0.05, 0.2611], ["C", 0.75, 0.75, 0.2611], ["C", 0.85, 0.45, 0.2611], ["C", 0.95, 0.15, 0.2611], ["C", 0.05, 0.85, 0.2611], ["C", 0.15, 0.55, 0.2611], ["Si", 0.1, 0.2, 0.2238], ["Si", 0.2, 0.9, 0.2238], ["Si", 0.3, 0.6, 0.2238], ["Si", 0.4, 0.3, 0.2238], ["Si", 0.5, 1.0, 0.2238], ["Si", 0.6, 0.7, 0.2238], ["Si", 0.7, 0.4, 0.2238], ["Si", 0.8, 0.1, 0.2238], ["Si", 0.9, 0.8, 0.2238], ["Si", 1.0, 0.5, 0.2238], ["C", 0.15, 0.05, 0.1865], ["C", 0.45, 0.15, 0.1865], ["C", 0.35, 0.45, 0.1865], ["C", 0.65, 0.55, 0.1865], ["C", 0.55, 0.85, 0.1865], ["C", 0.85, 0.95, 0.1865], ["C", 0.75, 0.25, 0.1865], ["C", 0.05, 0.35, 0.1865], ["C", 0.95, 0.65, 0.1865], ["C", 0.25, 0.75, 0.1865], ["Si", 0.0, 0.0, 0.1492], ["Si", 0.3, 0.1, 0.1492], ["Si", 0.2, 0.4, 0.1492], ["Si", 0.5, 0.5, 0.1492], ["Si", 0.4, 0.8, 0.1492], ["Si", 0.7, 0.9, 0.1492], ["Si", 0.6, 0.2, 0.1492], ["Si", 0.9, 0.3, 0.1492], ["Si", 0.8, 0.6, 0.1492], ["Si", 0.1, 0.7, 0.1492], ["C", 0.25, 0.25, 0.1119], ["C", 0.35, 0.95, 0.1119], ["C", 0.45, 0.65, 0.1119], ["C", 0.55, 0.35, 0.1119], ["C", 0.65, 0.05, 0.1119], ["C", 0.75, 0.75, 0.1119], ["C", 0.85, 0.45, 0.1119], ["C", 0.95, 0.15, 0.1119], ["C", 0.05, 0.85, 0.1119], ["C", 0.15, 0.55, 0.1119], ["Si", 0.1008, 0.1998, 0.076], ["Si", 0.1993, 0.8991, 0.0753], ["Si", 0.2958, 0.5972, 0.0727], ["Si", 0.3993, 0.2976, 0.0741], ["Si", 0.5017, 0.9976, 0.0754], ["Si", 0.6001, 0.6992, 0.0747], ["Si", 0.6996, 0.401, 0.0748], ["Si", 0.7984, 0.1028, 0.0753], ["Si", 0.8998, 0.8028, 0.0746], ["Si", 0.0031, 0.5022, 0.0735], ["C", 0.1505, 0.0503, 0.0395], ["C", 0.4533, 0.1451, 0.0384], ["C", 0.3436, 0.4442, 0.0337], ["C", 0.6494, 0.5495, 0.0369], ["C", 0.5503, 0.8481, 0.0376], ["C", 0.8473, 0.9552, 0.0384], ["C", 0.7493, 0.2527, 0.0375], ["C", 0.0521, 0.3474, 0.0382], ["C", 0.953, 0.6559, 0.035], ["C", 0.2462, 0.7503, 0.0359], ["Si", 0.9948, 0.0184, 0.0038], ["Si", 0.3065, 0.0814, 0.0035], ["Si", 0.2005, 0.3598, 0.997], ["Si", 0.4992, 0.4959, 0.0006], ["Si", 0.4017, 0.7932, 0.0015], ["Si", 0.6995, 0.9027, 0.0018], ["Si", 0.6002, 0.1988, 0.0015], ["Si", 0.9003, 0.3056, 0.0025], ["Si", 0.7985, 0.6057, 0.0012], ["Si", 0.0916, 0.7362, 0.997], ["Ti", 0.2076, 0.8538, 0.5354], ["O", 0.8933, 0.9285, 0.7569], ["O", 0.6552, 0.4051, 0.7357], ["O", 0.3328, 0.1819, 0.6396], ["O", 0.8146, 0.5177, 0.5688], ["O", 0.035, 0.0324, 0.8294], ["Ti", 0.8171, 0.3489, 0.7687], ["O", 0.0758, 0.1217, 0.72], ["O", 0.8556, 0.4562, 0.9754], ["Ti", 0.8473, 0.0052, 0.8098], ["O", 0.8693, 0.5964, 0.8955], ["O", 0.1448, 0.9356, 0.6492], ["O", 0.9307, 0.6438, 0.4725], ["O", 0.6513, 0.1753, 0.6588], ["O", 0.3403, 0.4433, 0.5873], ["O", 0.7231, 0.0593, 0.5717], ["O", 0.127, 0.4999, 0.8613], ["Ti", 0.8106, 0.1171, 0.6216], ["O", 0.1692, 0.0658, 0.4705], ["Ti", 0.0042, 0.9415, 0.7059], ["O", 0.592, 0.7072, 0.6202], ["O", 0.0836, 0.2775, 0.6412], ["O", 0.8103, 0.8028, 0.5606], ["O", 0.818, 0.8688, 0.8544], ["Ti", 0.2743, 0.5165, 0.5328], ["O", 0.2266, 0.7315, 0.5839], ["O", 0.2577, 0.2165, 0.7994], ["O", 0.0359, 0.9105, 0.5106], ["Ti", 0.4821, 0.1162, 0.6746], ["O", 0.2435, 0.0163, 0.5669], ["O", 0.6699, 0.5559, 0.4727], ["O", 0.1725, 0.6657, 0.499], ["O", 0.3534, 0.9393, 0.9755], ["O", 0.1253, 0.6657, 0.9477], ["O", 0.4449, 0.4615, 0.7855], ["O", 0.0834, 0.4474, 0.5593], ["Ti", 0.0426, 0.5339, 0.9149], ["Ti", 0.5164, 0.7485, 0.6728], ["O", 0.9687, 0.6667, 0.6188], ["Ti", 0.2529, 0.7529, 0.737], ["O", 0.4504, 0.6458, 0.9753], ["Ti", 0.1565, 0.0847, 0.6143], ["Ti", 0.7739, 0.6589, 0.6012], ["O", 0.7483, 0.7542, 0.9758], ["O", 0.6306, 0.6665, 0.7156], ["O", 0.2571, 0.3745, 0.4943], ["O", 0.8094, 0.1982, 0.8012], ["O", 0.0395, 0.8838, 0.9748], ["Ti", 0.2056, 0.0344, 0.8084], ["Ta", 0.59, 0.5785, 0.7716], ["O", 0.2644, 0.2169, 0.9747], ["Ti", 0.6988, 0.3755, 0.6713], ["O", 0.1238, 0.4057, 0.9503], ["Ti", 0.5069, 0.8689, 0.8112], ["Ti", 0.144, 0.7088, 0.6412], ["Ti", 0.0606, 0.2926, 0.7064], ["O", 0.5795, 0.8566, 0.4719], ["Ta", 0.9793, 0.4532, 0.6087], ["O", 0.0096, 0.3981, 0.7674], ["O", 0.65, 0.0505, 0.9756], ["O", 0.7827, 0.5284, 0.6552], ["O", 0.742, 0.2472, 0.4721], ["O", 0.4545, 0.1515, 0.4717], ["O", 0.2496, 0.3587, 0.7131], ["O", 0.8732, 0.9851, 0.6655], ["O", 0.9755, 0.0649, 0.5858], ["O", 0.5004, 0.9345, 0.6747], ["Ti", 0.8121, 0.6873, 0.8453], ["O", 0.3469, 0.8455, 0.4969], ["O", 0.4969, 0.4013, 0.663], ["O", 0.0183, 0.3398, 0.4717], ["O", 0.2028, 0.924, 0.7563], ["O", 0.0774, 0.7546, 0.7033], ["O", 0.865, 0.3025, 0.7062], ["O", 0.6109, 0.7036, 0.8262], ["O", 0.9626, 0.6824, 0.8072], ["O", 0.4349, 0.5463, 0.5013], ["O", 0.5513, 0.3473, 0.9753], ["O", 0.6367, 0.9807, 0.7989], ["O", 0.3515, 0.9487, 0.8365], ["O", 0.1476, 0.5168, 0.6483], ["O", 0.8346, 0.9644, 0.4742], ["Ti", 0.0769, 0.542, 0.8032], ["O", 0.4407, 0.7598, 0.7625], ["O", 0.4596, 0.1675, 0.7336], ["O", 0.2192, 0.6073, 0.7721], ["Ti", 0.3632, 0.3052, 0.7597], ["O", 0.3287, 0.7019, 0.6783], ["O", 0.9472, 0.1604, 0.976], ["Ti", 0.3214, 0.382, 0.6442], ["Ti", 0.8609, 0.9613, 0.542], ["O", 0.8339, 0.3045, 0.6173], ["O", 0.7576, 0.5131, 0.8028]]}, "definitions": "The barrier for holes is the channel's valence edge less the insulator's, and that for electrons is the insulator's conduction edge less the channel's. By our own rule, the glass's valence edge passes over one filled level for every 20 anions, which in oxides usually puts it 0.2 to 0.7 eV under the highest, and with nitrogen can put it further. Its conduction edge passes over up to as many empty levels that are spread over fewer than ten atoms.", "run_times": ["r²SCAN and HSE06 on the channel's crystal in our DFT code (8 atoms): 9 s on 16 vCPUs (AMD EPYC).", "melt, quench and vibrations of the glass with PET-MAD, 6 runs (107 atoms): 2,342 to 2,543 s each on 4 vCPUs (AMD EPYC).", "r²SCAN relaxation of the glass in our DFT code, 6 runs (107 atoms): 296 to 766 s each on 16 vCPUs (AMD EPYC).", "levels of the glass in our DFT code, once with HSE06 and twice with dielectric-dependent PBE0, 6 runs (107 atoms): 340 to 568 s each on 16 vCPUs (AMD EPYC, Intel Xeon).", "melt and quench of the insulator on the channel with PET-MAD, 10 runs (223 atoms): 997 to 1,566 s each on 16 vCPUs (AMD EPYC).", "r²SCAN relaxation of the stack in our DFT code, 10 runs (223 atoms): 103 to 245 s each on 16 vCPUs (AMD EPYC, Intel Xeon)."]}